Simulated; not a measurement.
{"formula": "ScCo4Ge2", "space_group": "P4_2/mnm", "property": "Bader charges", "method": {"name": "r²SCAN, with Bader's analysis of the density", "program": "our DFT code", "known_error": "In our tests on over 100 crystals, our DFT code's and VASP's mean charges of an element differed by 0.01 e in the median, and by about 0.3 e at most, in perchlorates, where our DFT code's match a calculation with all the electrons."}, "notes": ["A Bader charge is not an oxidation state: in a salt it's usually smaller, and in an alloy it also counts how the atoms share the space.", "Our own script averages the atoms' charges, and gives any maximum of the density on a bond between two like atoms of a non-metal or metalloid to those atoms.", "Electrons between the atoms, as in an electride, count as an atom's unless the density has a maximum there.", "The remaining notes are on the crystal's structure and ground state.", "r²SCAN puts the magnetic metals Cr, Fe and Co too low in energy beside many of their compounds, so one that has been made can seem unstable, most of all where that element is among its competing phases.", "r²SCAN can give a metal moments that are too large, or that the real one lacks, and can choose the wrong order."], "structure": {"cell": {"a": 6.918, "c": 3.911}, "sites": [["Sc", "2a", 0, 0, 0], ["Co", "8i", 0.1433, 0.5988, 0], ["Ge", "4f", 0.2879, 0.2879, 0]], "relaxed_in": "r²SCAN", "starting_structure": "a calculated one from the Alexandria database"}, "values": {"mean_charges_e": {"Sc": 1.58, "Co": -0.1, "Ge": -0.6}, "mean_basin_volumes_Å3": {"Sc": 10.8, "Co": 12.2, "Ge": 16.9}}, "ground_state": {"method": "r²SCAN", "program": "our DFT code", "energy_above_hull_meV_per_atom": 49, "magnetic_order": "ferromagnetic"}, "run_times": {"this_property": ["Our DFT code, r²SCAN single point with Bader charges (14 atoms, 450 k-points, spin-polarised): 52 s on 16 vCPUs (AMD EPYC)."]}}